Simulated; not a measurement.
{"formula": "CrOBr2", "space_group": "Immm", "property": "band gap", "method": {"name": "HSE06, without phonons or spin–orbit coupling", "program": "dft", "known_error": "In our tests HSE06 and r²SCAN disagreed on which magnets are half-metals, as on Co₂MnSi and Co₂FeSi, and we have no test of one spin's gap against measurement."}, "notes": ["HSE06 exaggerates a metal's splitting of the spins, and can make a half-metal of one that really has no such gap, or no moments.", "The calculation keeps the crystal's symmetry, so it could miss a gap that needs orbitals or charges to order, or atoms to pair.", "The remaining notes are on the crystal's structure and ground state.", "r²SCAN+U+rVV10 can choose the wrong magnetic order, or give one to a crystal that really has none."], "caution": "The crystal's structure or ground state is in some doubt; see the notes after the results.", "values": {"band_gap_eV": 0.0, "gap_of_one_spin_eV": 2.97, "sizes_of_the_largest_moments_within_atomic_spheres_μB": {"Cr": 1.94, "O": 0.34}}, "structure": {"cell": {"a": 3.575, "b": 3.598, "c": 12.594}, "sites": [["Cr", "2a", 0, 0, 0], ["O", "2b", 0, 0.5, 0.5], ["Br", "4j", 0.5, 0, 0.3602]], "relaxed_in": "r²SCAN+U+rVV10 (U = 1 eV on Cr)", "starting_structure": "a calculated one from the Open Quantum Materials Database"}, "ground_state": {"method": "r²SCAN+U+rVV10", "program": "dft", "energy_above_hull_meV_per_atom": 219, "band_gap_eV": 0.0, "magnetic_order": "ferromagnetic", "kind_of_order_is_decided_in_this_method": false}, "notes_on_the_results": {"notes": ["It is a half-metal in HSE06: the minority spin has a gap of 2.97 eV, with the Fermi level about 0.7 eV above the gap's lower edge.", "In r²SCAN+U+rVV10 it is a half-metal too.", "The remaining notes are on the crystal's structure and ground state.", "The crystal's relaxation began in space group C2/m with 4 atoms in the primitive cell, and ended within 0.03 Å of the higher symmetry of space group Immm.", "The magnetic order is undecided, since the lowest states are too close to rank with confidence.", "The crystal comes out as a metal with its U, which suits insulators: a U favours moments, and an order of charges or orbitals that would open a gap can be missed."]}, "run_times": {"this_property": ["HSE06 single point with band energies, 2 runs (4 atoms, 243 k-points, bands at 14 k-points, spin-polarised): 18 to 21 s each on 16 vCPUs (Intel Xeon).", "PBEsol+U single point, 2 runs (4 atoms, 32 k-points, spin-polarised): 3 to 4 s each on 4 vCPUs (Intel Xeon).", "PBEsol+U search for the lowest filling of the orbitals (4 atoms, 32 k-points, spin-polarised, light settings): 11 s on 4 vCPUs (Intel Xeon).", "Together these used 12 vCPU-minutes."]}}